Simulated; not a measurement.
{"formula": "TiVN", "space_group": "P2_1/c", "property": "plasma frequency and Fermi velocity", "method": {"name": "r²SCAN", "program": "The DFT code and BoltzTraP2 26.3.1", "known_error": "In our tests on 28 metals, its plasma frequencies missed the measured ones by 13% in the median and were mostly too high, most of all in the magnets Fe and FeSn, at 1.7 and 2.6 times the measured."}, "notes": ["BoltzTraP2 interpolated the bands from 1080 irreducible k-points. The sums over the Fermi surface are at 300 K, without spin–orbit coupling. The plasma frequency is Drude's, unscreened. All electrons are taken to have one mean free path λ, which isn't calculated. Correlations that make electrons heavier are left out."], "structure": {"cell": {"a": 5.005, "b": 4.603, "c": 5.818, "beta": 90.2}, "sites": [["Ti", "4e", 0.0829, 0.2475, 0.1266], ["V", "4e", 0.4203, 0.7402, 0.1145], ["N", "4e", 0.2616, 0.5039, 0.3744]], "relaxed_in": "r²SCAN", "starting_structure": "a calculated one from the Alexandria database"}, "values": {"plasma_frequency_eV": 2.43, "rms_fermi_velocity_1e5_m_per_s": 2.35, "resistivity_times_mean_free_path_1e-16_ohm_m2": 21.1, "lowest_plasma_frequency_eV": 2.2, "highest_plasma_frequency_eV": 2.64, "resistivity_times_mean_free_path_along_best_axis_1e-16_ohm_m2": 18.5, "resistivity_times_mean_free_path_along_worst_axis_1e-16_ohm_m2": 25.8}, "ground_state": {"method": "r²SCAN", "program": "dft", "energy_above_hull_meV_per_atom": 97, "magnetic_order": "none"}, "notes_on_the_results": {"notes": ["The plasma frequency is 2.64 eV along b, 2.42 at 6° from [101] and 2.20 at 14° from [10−1], with a root mean square of 2.43. On their own k-mesh, these sums have 0.45 states per eV and atom at the Fermi level.", "The resistivity times λ is 18.5 × 10⁻¹⁶ Ω m² along b, 20.2 at 10° from [101] and 25.8 at 19° from [10−1], with a harmonic mean of 21.1.", "The remaining notes are on the crystal's structure and ground state.", "The crystal lies 97 meV per atom above another structure of this formula, one from our own calculations in space group P4/nmm."]}, "run_times": {"this_property": ["r²SCAN single point with band energies, 5 runs (12 atoms, 320 k-points): from 5 s (bands at 162 k-points) to 25 s (bands at 402 k-points) on 16 vCPUs, summing to 79 s.", "BoltzTraP2, band interpolation and Boltzmann transport, 3 runs (12 atoms, 8 bands): from 3 s (162 irreducible k-points) to 6 s (1,080 irreducible k-points) on 4 vCPUs (Intel Xeon), summing to 13 s.", "Together these used 22 vCPU-minutes."]}}